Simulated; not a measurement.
{"formula": "TiNi2Cu", "space_group": "Pmmn", "property": "phonon-limited electrical resistivity", "method": {"name": "Harmonic phonons and their coupling to the electrons by linear response in r²SCAN, without spin–orbit coupling, and then the Boltzmann equation, whose result our own script scales to the converged plasma energy", "program": "dft", "known_error": "In our tests it gave 0.35 to 1.6 times the measured resistivities of 37 compounds, and typically 0.85 times."}, "notes": ["The mesh of phonons stands for a supercell 13 Å wide. The electrons' smearing of 0.4 eV, with which the phonons were calculated, can hide a weak charge-density wave. For the sums over the Fermi surface, the phonons and their coupling were interpolated onto a much denser mesh.", "The resistivity that is given without an axis is the inverse of the conductivity's mean over directions, the mean free path is a mean too, and the plasma energy a root mean square.", "In our tests on 20 superconductors, λ in r²SCAN was typically 1.5 times the value inferred from experiment.", "The remaining notes are on the crystal's structure and ground state.", "A real form can lie above another if it is made at high pressure or temperature. DFT can also misrank two forms, as r²SCAN puts rutile above anatase, and hcp Co above bcc."], "caution": "Some of these results are doubtful; see the notes after them.", "structure": {"origin_choice": 2, "cell": {"a": 4.189, "b": 5.14, "c": 4.382}, "sites": [["Ti", "2a", 0.25, 0.25, 0.1694], ["Ni", "4e", 0.25, 0.0012, 0.6737], ["Cu", "2b", 0.25, 0.75, 0.1918]], "relaxed_in": "r²SCAN", "starting_structure": "a calculated one from the Materials Project"}, "values": {"resistivity_300K_microohm_cm": 14, "resistivity_by_axis_300K_microohm_cm": {"a": 10, "b": 12, "c": 28}, "resistivity_rise_300K_percent_per_K": 0.38, "resistivity_77K_microohm_cm": 1.7, "resistivity_of_8nm_wire_along_best_of_three_axes_300K_microohm_cm": 22, "current_weighted_mean_free_path_300K_nm": 9.2, "drude_lifetime_300K_fs": 19, "electronic_thermal_conductivity_by_wiedemann_franz_300K_W_per_m_K": 52, "plasma_energy_eV": 4.2, "plasma_energy_by_axis_eV": {"a": 4.9, "b": 4.5, "c": 3.1}, "root_mean_square_fermi_speed_1e6_m_per_s": 0.41, "states_of_both_spins_at_fermi_level_per_eV_per_atom": 0.49, "electron_phonon_coupling_lambda": 0.23, "transport_electron_phonon_coupling": 0.22, "phonon_energy_below_which_half_of_the_transport_coupling_lies_meV": 22, "phonon_energy_below_which_half_of_the_resistivity_at_77K_lies_meV": 19}, "ground_state": {"method": "r²SCAN", "program": "dft", "energy_above_hull_meV_per_atom": 23, "magnetic_order": "none"}, "notes_on_the_results": {"notes": ["The density of states is averaged over much less than 0.1 eV, and a mean over that range differs from it.", "In μΩ cm, the resistivity is 1207 times the transport coupling, λ_tr, over the square of the plasma energy in eV, times 0.93 for how fully 300 K excites the phonons, and times 1.01 for the rest: the current favours the states that scatter least, and the bands change within kT of the Fermi level. The rise with temperature and the value at 77 K are by Ziman's formula, which at 77 K lay 10 to 80% above the full Boltzmann equation in our tests.", "The wire is a square one along a, the best of three directions at right angles, whose walls scatter every electron diffusely. Wires in other directions may differ: in our two tests on cubic metals, they gave up to 7% more in NiAl, and about twice as much in ReO₃.", "The mean free path isn't scaled to the converged plasma energy, and its convergence with the mesh for the Fermi surface wasn't checked. With an eighth of the points on the mesh for the Fermi surface, the resistivity comes out within 1%, and the wire's differs by under 1%. The full mesh's density of states is within 3% of the converged one. The phonons' own mesh wasn't refined. The phonons were calculated directly at none of the wavevectors that would double the primitive cell, so an instability there could be missed.", "The remaining notes are on the crystal's structure and ground state.", "Another structure of this formula, one from the Materials Project in space group I4/mmm, lies 14 meV per atom below the crystal."]}, "run_times": {"this_property": ["r²SCAN single point, 2 runs (8 atoms): 5 s (96 k-points) and 16 s (896 k-points) on 4 vCPUs.", "r²SCAN relaxation (8 atoms, 420 k-points, 4 steps): 55 s on 4 vCPUs (AMD EPYC 7R43).", "r²SCAN DFPT electron–phonon coupling with its ground state, Boltzmann resistivity and Eliashberg equations (8 atoms, 9×9×9 k-mesh, 3×3×3 q-mesh, 20×20×20 fine k- and q-mesh): 22 min on 60 vCPUs (Intel Xeon).", "Together these used 23 vCPU-hours."]}}